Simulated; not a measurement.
{"formula": "In3Te2Se2", "space_group": "R-3m", "property": "random alloy", "of": {"alloy": "In3(Te1-xSex)4", "x": 0.5}, "method": {"name": "r²SCAN+rVV10 on a special quasirandom cell of 56 atoms, at 0 K and without the entropy of mixing", "program": "The DFT code, and icet 4.0 for the arrangement", "known_error": "We have no test on such alloys, and in our tests on eight alloys of two metals, the mixing energy missed the measured or fitted one by 17 meV per atom on average, and by 48 in Cu–Au."}, "notes": ["Neither end member was found to have moments, and the cell was calculated without spin.", "The distances are means over each shared site's 3 or 6 nearest atoms.", "Te is spread evenly over 2 kinds of site, though real atoms may prefer one.", "The formation energy is relative to fcc In, trigonal Se and trigonal Te."], "values": {"mixing_energy_meV_per_atom": 12.0, "interaction_parameter_eV_per_shared_site": 0.084, "formation_energy_eV_per_atom": -0.518, "density_g_per_cm3": 6.34, "volume_Å3_per_atom": 28.33, "volume_above_vegards_law_percent": 1.2, "mean_nearest_neighbour_distances_Å": {"In–Te": 3.0, "In–Se": 2.88}}, "structure": {"cell": {"a": 4.138, "c": 40.119}, "sites": [["In", "3a", 0, 0, 0], ["In", "6c", 0, 0, 0.4258], [{"Te": 0.5, "Se": 0.5}, "6c", 0, 0, 0.1267], [{"Te": 0.5, "Se": 0.5}, "6c", 0, 0, 0.2912]], "relaxed_in": "r²SCAN+rVV10", "starting_structure": "one between the relaxed In3Te4 and In3Se4, both begun in the structure of In3Te4, which is a calculated one from the Materials Project"}, "ground_state": {"method": "r²SCAN+rVV10", "program": "dft", "energy_above_hull_meV_per_atom": 30}, "notes_on_the_results": {"notes": ["Among measured and predicted phases the hull is of In7Te10 (R32), In2Se3 (I4_1/amd) and InSe (R3m), and lies 18 meV per atom below the end members in this structure, from which the mixing energy is taken.", "The mixing energy takes the end members on the cell's own k-points, and would be 12.1 meV per atom with them on their usual meshes. In our tests on small cells of metals, the k-points left errors of up to 4 meV per atom in the mixing energy.", "The structure is the supercell's average, in In3Te4's symmetry, and the atoms lie up to 0.32 Å from its sites. A learned potential took the relaxation's first steps, and DFT finished it."]}, "run_times": {"this_property": ["r²SCAN+rVV10 single point, 3 runs (7 atoms): from 6 s (169 k-points, spin-polarised, light settings) to 9 s (49 k-points, spin-polarised) on 4 vCPUs (Intel Xeon), summing to 22 s.", "r²SCAN+rVV10 relaxation, 2 runs (7 atoms): 24 s (432 k-points, 6 steps) and 29 s (196 k-points, 7 steps) on 4 vCPUs (Intel Xeon).", "r²SCAN+rVV10 single point with band energies (7 atoms, 256 k-points, bands at 111 k-points): 19 s on 4 vCPUs (Intel Xeon 6975P-C).", "r²SCAN+rVV10 single point with density of states (7 atoms, 100 k-points, 800-point k-mesh for the density of states): 12 s on 4 vCPUs (Intel Xeon 6975P-C).", "r²SCAN+rVV10+SOC single point with density of states (7 atoms, 100 k-points, 800-point k-mesh for the density of states): 3 s on one H100 GPU.", "The learned potential PET-MAD, first guess at the structure, which DFT may not use (7 atoms): 12 s on 4 vCPUs (Intel Xeon).", "r²SCAN+rVV10 single point, 3 runs (7 atoms): from 7 s (196 k-points, light settings) to 10 s (196 k-points, spin-polarised, light settings) on 4 vCPUs (AMD EPYC), summing to 27 s.", "r²SCAN+rVV10 single point, 3 runs: from 23 s (7 atoms, 576 k-points) to 2.9 min (56 atoms, 72 k-points) on 16 vCPUs (AMD EPYC), summing to 3.7 min.", "r²SCAN+rVV10 relaxation, 3 runs (6 steps): from 10 s (7 atoms, 256 k-points) to 4.8 min (56 atoms, 32 k-points) on 16 vCPUs (AMD EPYC), summing to 5.3 min.", "r²SCAN+rVV10 single point with band energies (7 atoms, 256 k-points, bands at 140 k-points): 8 s on 16 vCPUs (AMD EPYC).", "The learned potential PET-MAD, relaxations of the shaken end members, with the choice of their supercell (56 atoms): 56 s on 4 vCPUs (Intel Xeon).", "icet and the learned potential PET-MAD, search for a special quasirandom structure, and its relaxation to start DFT from (56 atoms): 70 s on 4 vCPUs (Intel Xeon).", "Together these used 2.7 vCPU-hours and 3 s of an H100.", "Of these, the runs added for a random alloy's supercell (methods run: r²SCAN+rVV10, a learned potential) used 2.7 vCPU-hours.", "A calculation may also rest on runs that weren't added for it.", "Its runs, timed or not, include those on its pure end members."]}}